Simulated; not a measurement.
{"formula": "NaLiScCl5", "space_group": "C2/c", "property": "band gap", "method": {"name": "HSE06, without phonons or spin–orbit coupling, but for the values that name the coupling", "program": "dft"}, "values": {"band_gap_eV": 5.26, "gap_type": "direct", "valence_top_at": "Γ", "conduction_bottom_at": "Γ", "least_direct_gap_eV": 5.26, "band_gap_with_spin_orbit_eV": 5.25}, "structure": {"cell": {"a": 7.798, "b": 11.463, "c": 9.161, "beta": 111.29}, "sites": [["Na", "4e", 0, 0.3824, 0.25], ["Li", "4e", 0, 0.6966, 0.25], ["Sc", "4a", 0, 0, 0], ["Cl", "4e", 0, 0.092, 0.25], ["Cl", "8f", 0.1433, 0.1833, 0.6283], ["Cl", "8f", 0.1839, 0.4265, 0.9512]], "relaxed_in": "r²SCAN+rVV10", "starting_structure": "a calculated one from the Alexandria database"}, "ground_state": {"method": "r²SCAN+rVV10", "program": "dft", "energy_above_hull_meV_per_atom": 38, "band_gap_eV": 4.13, "magnetic_order": "none"}, "notes_on_the_results": {"notes": ["The gap with spin–orbit coupling is HSE06's, less the 0.01 eV that the coupling takes from the gap in r²SCAN on this structure."], "on_the_method": {"known_error": "In our tests on ten ionic halides to which it gave 4 to 6 eV, HSE06 was 1.1 to 2.6 eV narrower than the measured band gap."}}, "run_times": {"this_property": ["HSE06 single point with band energies (16 atoms, 18 k-points, bands at 4 k-points): 8 s on 16 vCPUs (AMD EPYC).", "r²SCAN single point (16 atoms, 24 k-points): 13 s on 4 vCPUs (Intel Xeon).", "r²SCAN single point (16 atoms, 96 k-points): 10 s on 16 vCPUs (Intel Xeon).", "r²SCAN single point with band energies (16 atoms, 24 k-points, bands at 76 k-points): 17 s on 16 vCPUs (Intel Xeon).", "r²SCAN single point with band energies (16 atoms, 24 k-points, bands at 5 k-points): 11 s on 4 vCPUs (Intel Xeon).", "r²SCAN+SOC single point with band energies (16 atoms, 24 k-points, with a search for the band edges over many further k-points): 19 s on 16 vCPUs (Intel Xeon).", "Together these used 16 vCPU-minutes.", "Of these, the runs added for a study of the band edges with spin–orbit coupling (methods run: r²SCAN, r²SCAN+SOC) used 14 vCPU-minutes.", "A calculation may also rest on runs that weren't added for it."]}}